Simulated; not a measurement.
{"formula": "Cr2RhPt", "space_group": "I-4m2", "property": "optical response and colour of a metal", "method": {"name": "r²SCAN", "program": "dft", "known_error": "In our tests on 21 metals, its reflectance near 633 nm missed the measured one by 4 percentage points in the median, but by 19 to 28 in copper, TiN and AuAl₂, and in an earlier test by 38 in VN."}, "notes": ["The spectrum is that of independent particles, without local fields or spin–orbit coupling. The free electrons' damping isn't calculated, but taken as 0.1 eV. The transitions between bands are smeared by 0.1 eV, and their lifetimes, which would smooth peaks and dips, are left out.", "A reflectance is a flat surface's at normal incidence, and the colour is that of its mirror reflection in daylight. They and ε are means over polarisations. The film is free-standing and has that mean ε, and the sunlight is AM1.5G. The sphere is far smaller than the wavelength, and a value for a range is a mean over photon energy.", "These are the figures of the magnetic order that is given, and can change much with that order. The plasma energy and colour can be far off if the moments are false. Its magnetic order, with its orbitals, has less symmetry than the structure, and so adds to any difference between polarisations. Domains, or warmth, would average that part out.", "The lowest plasmon is taken as the first energy at which ε₁ rises through zero with an ε₂ under 2, or under 5 if that zero is sharp. The strongest peak of energy loss can lie far higher. Over 8 eV ε₁ often grazes zero, so the plasmon can be many eV wide, and another zero could have counted. Its energy hasn't been tested against measurement.", "The remaining notes are on the crystal's structure and ground state.", "r²SCAN puts the magnetic metals Cr, Fe and Co too low in energy beside many of their compounds, so one that has been made can seem unstable, most of all where that element is among its competing phases.", "A non-collinear magnetic order, of which none was calculated, may be lower.", "r²SCAN can give a metal moments that are too large, or that the real one lacks, and can choose the wrong order.", "r²SCAN's large moments on Cr made several metals' volumes over 5% too large in our tests."], "caution": "The crystal's structure or ground state is in some doubt; see the notes after the results.", "values": {"unscreened_plasma_energy_of_free_electrons_eV": 3.45, "polarisation_of_plasmon_and_onset": "across c", "lowest_plasmon_eV": 21.32, "interband_onset_eV": null, "reflectance_percent": {"450 nm": 58, "550 nm": 64, "633 nm": 65, "650 nm": 65}, "permittivity_at_633_nm": {"ε1": -5.0, "ε2": 33}, "interband_ε2": {"0.5 eV": 108, "0.75 eV": 78, "1 eV": 59, "1.25 eV": 41, "1.5 eV": 37, "2 eV": 33, "3 eV": 18, "5 eV": 7.6}, "plasmonic_quality_−ε1/ε2_at_633_nm": 0.15, "colour_CIELAB": {"L*": 84, "a*": -1, "b*": 4, "C*": 4}, "sunlight_absorbed_by_an_opaque_piece_percent": 34, "daylight_through_a_10_nm_film_percent": 14, "width_of_hyperbolic_range_eV": null, "absorption_of_a_small_sphere_in_water_um2_per_um3": {"400 to 700 nm": 12, "700 to 1350 nm": 3.5}, "mean_interband_ε2_from_800_to_2500_nm": 61}, "structure": {"cell": {"a": 3.762, "c": 7.939}, "sites": [["Cr", "2a", 0, 0, 0], ["Cr", "2c", 0, 0.5, 0.25], ["Rh", "2b", 0, 0, 0.5], ["Pt", "2d", 0, 0.5, 0.75]], "relaxed_in": "r²SCAN", "starting_structure": "a calculated one from the Alexandria database"}, "ground_state": {"method": "r²SCAN", "program": "dft", "energy_above_hull_meV_per_atom": 112, "magnetic_order": "antiferromagnetic"}, "notes_on_the_results": {"notes": ["The free electrons' plasma energy is 3.45 eV (3.9 across c and 2.4 along c). The plasmon is given for light polarised across c, where the crystal conducts best. That polarisation's ε₁ first rises through zero at 11.36 eV, but with an ε₂ of 2.0 that is too damped to count as a plasmon. With such a loss a zero counts only if its width is under a fifth of its energy, and this one's width is 10.41 eV. The lowest zero that is sharp, or has little loss, is the plasmon at 21.32 eV.", "For light polarised across c, the ε₂ of the transitions between bands is already over 1 at 0.3 eV, the lowest energy that is looked at, so no onset is given. A clear window, in which it stays under 1 just above the plasmon, is looked for only where the plasmon lies under 5 eV.", "At 633 nm, depending on the polarisation, it reflects 63% across c and 66% along c, a contrast of 4 points by the unrounded values.", "The absorption of a small sphere of it in water has no strong, clear peak between 0.5 and 5 eV, but rises to 66 μm² per μm³ by 5 eV. The sphere's plasmon needs ε₁ near −3.5 and a small ε₂.", "From 0.38 eV to 1.88 eV, ε₁ is negative for one polarisation and positive for another. But to count as hyperbolic it has to be larger in size than ε₂ in both, and no such range is 0.05 eV wide. Within that stretch it comes nearest at 1.24 eV, where ε is −18 + 37i across c and 13 + 52i along c.", "The order of its spins splits polarisations that the structure makes alike, so its contrast between polarisations and any hyperbolic range may owe something to that order, and aren't given as values.", "The remaining notes are on the crystal's structure and ground state.", "In its magnetic order, a distortion strains the crystal by up to 1.0% and shifts atoms by up to 0.05 Å, which is averaged out in the structure that is given."]}, "run_times": {"this_property": ["r²SCAN single point with independent-particle optics (8 atoms, 1,944 k-points, 141 bands, k·p interpolation between the k-points, spin-polarised): 8.2 min on 16 vCPUs (Intel Xeon)."]}}